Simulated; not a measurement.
{"formula": "Ti2PbC", "space_group": "P6_3/mmc", "property": "optical response and colour of a metal", "method": {"name": "r²SCAN", "program": "dft", "known_error": "In our tests on 21 metals, its reflectance near 633 nm missed the measured one by 4 percentage points in the median, but by 19 to 28 in copper, TiN and AuAl₂, and in an earlier test by 38 in VN."}, "notes": ["The spectrum is that of independent particles, without local fields or spin–orbit coupling. The free electrons' damping isn't calculated, but taken as 0.1 eV. The transitions between bands are smeared by 0.1 eV, and their lifetimes, which would smooth peaks and dips, are left out.", "A reflectance is a flat surface's at normal incidence, and the colour is that of its mirror reflection in daylight. They and ε are means over polarisations. The film is free-standing and has that mean ε, and the sunlight is AM1.5G. The sphere is far smaller than the wavelength, and a value for a range is a mean over photon energy. The dip is the lowest clear local minimum from 390 to 750 nm, and its place is only rough.", "The lowest plasmon is taken as the first energy at which ε₁ rises through zero with an ε₂ under 2, or under 5 if that zero is sharp. The strongest peak of energy loss can lie far higher. Over 8 eV ε₁ often grazes zero, so the plasmon can be many eV wide, and another zero could have counted. Its energy hasn't been tested against measurement."], "values": {"unscreened_plasma_energy_of_free_electrons_eV": 4.48, "least_unscreened_plasma_energy_over_polarisations_eV": 2.67, "polarisation_of_plasmon_and_onset": "across c", "lowest_plasmon_eV": 15.91, "interband_onset_eV": null, "reflectance_percent": {"450 nm": 46, "550 nm": 48, "633 nm": 51, "650 nm": 51}, "permittivity_at_633_nm": {"ε1": 1.8, "ε2": 17}, "dip_in_reflectance": {"wavelength_nm": 490, "reflectance_percent": 45}, "interband_ε2": {"0.5 eV": 54, "0.75 eV": 28, "1 eV": 20, "1.25 eV": 20, "1.5 eV": 22, "2 eV": 16, "3 eV": 17, "5 eV": 13}, "colour_CIELAB": {"L*": 75, "a*": 2, "b*": 2, "C*": 3}, "sunlight_absorbed_by_an_opaque_piece_percent": 46, "daylight_through_a_10_nm_film_percent": 27, "width_of_hyperbolic_range_eV": 0.0, "absorption_of_a_small_sphere_in_water_um2_per_um3": {"400 to 700 nm": 13, "700 to 1350 nm": 5.6}, "mean_interband_ε2_from_800_to_2500_nm": 26}, "structure": {"cell": {"a": 3.216, "c": 13.919}, "sites": [["Ti", "4f", "1/3", "2/3", 0.5774], ["Pb", "2c", "1/3", "2/3", 0.25], ["C", "2a", 0, 0, 0]], "relaxed_in": "r²SCAN", "starting_structure": "a calculated one from the Materials Project"}, "ground_state": {"method": "r²SCAN", "program": "dft", "energy_above_hull_meV_per_atom": 0, "magnetic_order": "none"}, "notes_on_the_results": {"notes": ["The free electrons' plasma energy is 4.48 eV (5.2 across c and 2.7 along c). The plasmon is given for light polarised across c, where the crystal conducts best. That polarisation's ε₁ first rises through zero at 1.33 eV, but with an ε₂ of 23 that is too damped to count as a plasmon. The lowest zero that is sharp, or has little loss, is the plasmon at 15.91 eV.", "Up to 8 eV, the mean ε₂ of the transitions between bands has a local peak of 14 at 5.1 eV. For light polarised across c, the ε₂ of the transitions between bands is already over 1 at 0.3 eV, the lowest energy that is looked at, so no onset is given. A clear window, in which it stays under 1 just above the plasmon, is looked for only where the plasmon lies under 5 eV.", "At 633 nm, by axis, ε is −2.8 + 20i across c and 11 + 12i along c. Depending on the polarisation, it reflects 56% across c and 40% along c, a contrast of 16 points.", "The absorption of a small sphere of it in water has no strong, clear peak between 0.5 and 5 eV, but rises to 42 μm² per μm³ by 5 eV. The sphere's plasmon needs ε₁ near −3.5 and a small ε₂.", "From 3.48 eV to 5.03 eV, ε₁ is negative for one polarisation and positive for another, and that is the widest of several such stretches. But to count as hyperbolic it has to be larger in size than ε₂ in both, and no such range is 0.05 eV wide. Within that stretch it comes nearest at 4.48 eV, where ε is −4.5 + 10i across c and 3.3 + 14i along c."]}, "run_times": {"this_property": ["r²SCAN single point with independent-particle optics (8 atoms, 784 k-points, 59 empty bands): 5.3 min on 4 vCPUs (AMD EPYC)."]}}